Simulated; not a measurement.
{"formula": "Ag2AuGe", "space_group": "F-43m", "property": "Mössbauer parameters", "of": {"nucleus": "197Au"}, "method": {"name": "r²SCAN", "program": "dft", "known_error": "In our tests on ten salts, and no alloy, its splittings missed the measured ones by 0.4 mm/s on average, and by as much where they were small."}, "notes": ["The parameters are for atoms at rest. They are calculated with harder PAW data than usual. Velocities are for the γ ray of 77.3 keV.", "The values leave out spin–orbit coupling."], "structure": {"cell": {"a": 6.558}, "sites": [["Ag", "4a", 0, 0, 0], ["Ag", "4c", 0.25, 0.25, 0.25], ["Au", "4b", 0.5, 0.5, 0.5], ["Ge", "4d", 0.75, 0.75, 0.75]], "relaxed_in": "r²SCAN", "starting_structure": "a calculated one from the Open Quantum Materials Database"}, "values": {"sites": {"Au": {"isomer_shift_mm_per_s": null, "quadrupole_splitting_mm_per_s": 0}}}, "ground_state": {"method": "r²SCAN", "program": "dft", "energy_above_hull_meV_per_atom": 152, "magnetic_order": "none"}, "notes_on_the_results": {"notes": ["At Au the isomer shift comes out as +2.16 mm/s.", "By Löwdin's projections, Au's d orbitals hold 9.70 electrons. These counts move charge from anions to cations, so they compare only between sites with like neighbours, and to about 0.03 electron.", "The isomer shift is against a source in Pt, from the density at the nucleus by a straight line that is fitted to the measured shifts of 12 sites. It misses those by nearly a fifth of their range, so the shift isn't given as a value."]}, "run_times": {"this_property": ["r²SCAN single point with electric field gradients, 2 runs (4 atoms, 800 eV cutoff): 31 s (18×18×18 k-mesh) and 39 s (24×24×24 k-mesh) on 4 vCPUs (AMD EPYC).", "r²SCAN single point (4 atoms, 14×14×14 k-mesh): 12 s on 4 vCPUs (AMD EPYC).", "Together these used 5.5 vCPU-minutes."]}}